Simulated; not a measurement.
{"film": "amorphous In–Ga–Zn oxide (In:Ga:Zn = 5:1:3)", "defect": "an oxygen vacancy", "method": "Plane-wave PAW DFT in VASP 6.6.1, with the potentials In_d, Ga_d_GW, Zn, O and H, at 450 eV, in a periodic amorphous cell of about 72 metal atoms, made self-consistent at the one k-point (¼, ¼, ¼). Each run begins with a rough one in PBEsol, which in a charged cell gives a BRMIX warning, as it starts from neutral atoms. Every run is a single point at a structure that r²SCAN relaxed in our DFT code, in a cell that a learned potential had quenched. A defect's structure is a minimum from a search about one site. It needn't be the lowest there, nor its charge the stable one. The cell has one defect for about 100 O, and a uniform background cancels any charge. Its O are matched to the perfect film's by the least movement, which also names any vacant site, and a distance from the defect is from the nearest of that site and its H. The O K edge is the absorption of X-rays by one O's 1s electron, in the dipole approximation, as the mean of three polarisations. The cell is made self-consistent, without spin, with a whole 1s electron or half of one taken from that O and from the cell, in the meta-GGA r²SCAN or LAK. With that density held, the empty levels are found at four special k-points. A line's energy is its level, plus the cost in total energy of the whole hole in the same functional, plus one constant for each method, which puts crystalline ZnO's highest peak at 537.6 eV, the median of seven published spectra, which span 1.1 eV. Lines are Gaussians, 1 eV wide at half height, and there are no vibrations or excitations of a second electron. Everything is for 528 to 548 eV. The edge is where the cross-section first reaches 0.25 Mb, the mean energy is weighted by it, and a peak is a maximum that stands out by 3% of the highest. An initial-state shift is the depth of r²SCAN's 1s level with no hole, less the mean in the perfect cell. For that, the levels of the half of the atoms that lie furthest from the defect are aligned with the perfect cell's. The O is the hydroxyl's, or at a vacancy the one within 4 Å whose level the vacancy changes most, up or down. It's compared with the O at the same site of the perfect film. A film's spectrum would be the mean over all its O. In, Ga and Zn count as bonded to O within 2.65, 2.35 and 2.5 Å, and to H within 2.45, 2.2 and 2.25, and H to O within 1.3.", "film's_making": "The film is modelled by 6 cubic, periodic and stoichiometric cells of 168 atoms, with no surface and no hydrogen of their own. A learned potential cooled each from a melt, at 10 K/ps from 1,900 to 700 K, at no pressure. 2 more of this film's cells were dropped for beginning to crystallise. r²SCAN relaxed the cells to zero pressure, though a cube keeps a shear stress of about 1 GPa, and aged them: it put a vacancy (neutral, and +2) or a proton at each O, or a hydride beside each metal atom, relaxed, undid that and relaxed again, and kept any form that was over 0.04 eV lower with no O–O or metal–metal bond. A wider search can still find lower ones. A sputtered or ALD film isn't made so, and its structure may differ.", "known_errors": "At three sites in r²SCAN with a whole hole, a 3×3×3 mesh in place of the four k-points changed the cross-section by 1% on average, and moved the edge and peaks by at most 0.1 eV, though a faint peak can come or go. No larger cell was tried, and no second code has repeated a spectrum.", "lab_check": "Six measured peaks of crystalline β-Ga₂O₃, In₂O₃ and Mg(OH)₂ were compared with our nearest ones. On the scale that we had fixed beforehand, from the highest peaks of ZnO and MgO, r²SCAN's with a whole hole were 1.0 eV off on average, or 30% of the peaks' spacing, which misses our bar of 15%. That matched different peaks of MgO, so after seeing the spectra we set the scale here on ZnO alone. On it the miss is 0.5 eV (15%) with a whole hole in either functional, which is no fresh test. Half a hole does as well on the oxides, but gives no separate first peak in the hydroxide. The heights weren't checked, and we found no measured spectrum of a film like these or of a defect.", "series": "O K edges: oxygen vacancies in amorphous In–Ga–Zn oxide (In:Ga:Zn = 5:1:3)", "cell": {"name": "cell 4, site 84", "atoms_with_no_defect": "In40 Ga8 Zn24 O96", "side_Å": 13.02, "film's_density_g/cm³": 6.31}, "charge": "0", "metals_about_the_vacant_site_in_the_perfect_film": "In2Zn2", "atoms_within_4_Å_of_the_defect_or_described_below,_by_their_numbers_in_this_cell,_xyz_in_Å": "the vacant site: 0.00 0.00 0.00; Zn 65: 0.05 0.67 1.53; Zn 68: -1.78 -0.40 0.19; In 4: 0.22 1.99 -1.36; O 144: 0.69 2.45 0.75; In 1: 2.56 -0.49 -0.62; Zn 54: 0.51 -1.99 1.80; O 78: -0.86 0.75 -2.65; O 132: 2.14 1.29 -1.60; O 95: 1.99 -2.26 0.36; O 97: 1.27 -0.38 2.75; O 148: 1.48 -1.53 -2.28; O 134: -1.44 -1.93 2.08; Ga 43: -0.10 -0.94 -3.05; O 149: -1.28 0.92 2.96; O 129: -3.34 0.85 0.35; O 133: -1.56 3.05 -0.86; O 127: 3.44 0.79 0.87; O 98: -1.46 -2.07 -2.65; O 119: -3.18 -1.88 -0.05; Zn 58: 1.50 -3.26 -1.38", "about_this_form": ["In r²SCAN this form's highest filled level lies 0.3 to 0.7 eV under the conduction edge. "], "O": "atom 134", "is": "the most changed O within 4 Å", "neighbours_(and_how_many_O_each_metal_has)": "Ga at 1.85 Å (4 O), Zn at 1.97 Å (4 O), In at 2.11 Å (5 O), Zn at 2.46 Å (3 O)", "from_the_defect_Å": 3.19, "in_the_perfect_film": "Ga at 1.87 Å (4 O), Zn at 1.98 Å (4 O), In at 2.14 Å (5 O), Zn at 2.31 Å (4 O)", "moved_from_there_Å": 0.17, "initial-state_shift_in_r²SCAN_eV": 0.41, "of_which_the_change_from_the_perfect_film_eV": -0.24, "absorption_in_the_perfect_film": {"cross-section_in_Mb_at_every_0.5_eV_from_528_eV": {"r²SCAN, whole hole": "0.00 0.00 0.00 0.00 0.00 0.00 0.01 0.05 0.15 0.37 0.62 0.79 0.93 1.14 1.35 1.22 0.95 0.77 0.71 0.68 0.64 0.63 0.60 0.56 0.53 0.51 0.48 0.44 0.37 0.33 0.37 0.40 0.34 0.28 0.27 0.29 0.30 0.31 0.34 0.38 0.41", "r²SCAN, half a hole": "0.00 0.00 0.00 0.00 0.00 0.01 0.04 0.09 0.21 0.35 0.51 0.66 0.79 0.98 1.30 1.36 1.18 1.09 1.01 0.90 0.85 0.81 0.77 0.73 0.68 0.65 0.62 0.54 0.46 0.48 0.52 0.46 0.38 0.33 0.33 0.34 0.33 0.36 0.41 0.43 0.44", "LAK, whole hole": "0.00 0.00 0.00 0.00 0.00 0.00 0.02 0.07 0.19 0.43 0.64 0.79 0.94 1.17 1.28 1.09 0.88 0.72 0.69 0.68 0.62 0.60 0.56 0.53 0.52 0.50 0.46 0.41 0.35 0.32 0.36 0.38 0.32 0.26 0.26 0.28 0.30 0.31 0.34 0.39 0.40"}, "peaks_in_eV_(and_Mb)": {"r²SCAN, whole hole": "535.1 (1.35), 543.4 (0.40)", "r²SCAN, half a hole": "535.3 (1.39), 543.0 (0.52)", "LAK, whole hole": "534.9 (1.29), 543.4 (0.39)"}, "edge_eV": {"r²SCAN, whole hole": 532.26, "r²SCAN, half a hole": 532.15, "LAK, whole hole": 532.14}, "mean_energy_eV": {"r²SCAN, whole hole": 538.38, "r²SCAN, half a hole": 538.67, "LAK, whole hole": 538.33}}, "absorption_with_the_defect": {"cross-section_in_Mb_at_every_0.5_eV_from_528_eV": {"r²SCAN, whole hole": "0.00 0.00 0.00 0.00 0.00 0.02 0.07 0.15 0.31 0.49 0.61 0.69 0.81 1.06 1.19 1.05 0.89 0.77 0.67 0.64 0.66 0.62 0.57 0.55 0.52 0.53 0.53 0.46 0.39 0.39 0.41 0.36 0.31 0.30 0.30 0.29 0.29 0.31 0.35 0.39 0.41", "r²SCAN, half a hole": "0.00 0.00 0.00 0.00 0.02 0.07 0.12 0.22 0.35 0.45 0.55 0.62 0.72 1.01 1.19 1.17 1.14 0.99 0.88 0.86 0.81 0.76 0.73 0.69 0.69 0.69 0.63 0.55 0.54 0.55 0.49 0.41 0.37 0.36 0.34 0.33 0.34 0.37 0.40 0.43 0.45", "LAK, whole hole": "0.00 0.00 0.00 0.00 0.00 0.02 0.09 0.18 0.34 0.50 0.61 0.71 0.85 1.07 1.11 0.96 0.81 0.71 0.66 0.64 0.64 0.58 0.53 0.52 0.53 0.53 0.50 0.43 0.37 0.38 0.39 0.34 0.28 0.28 0.29 0.29 0.29 0.31 0.35 0.38 0.40"}, "peaks_in_eV_(and_Mb)": {"r²SCAN, whole hole": "534.9 (1.20)", "r²SCAN, half a hole": "535.1 (1.19)", "LAK, whole hole": "534.8 (1.13)"}, "edge_eV": {"r²SCAN, whole hole": 531.85, "r²SCAN, half a hole": 531.61, "LAK, whole hole": 531.74}, "mean_energy_eV": {"r²SCAN, whole hole": 538.4, "r²SCAN, half a hole": 538.61, "LAK, whole hole": 538.34}}, "change_from_the_perfect_film_eV": {"edge": {"r²SCAN, whole hole": -0.41, "r²SCAN, half a hole": -0.54, "LAK, whole hole": -0.4}, "mean energy": {"r²SCAN, whole hole": 0.02, "r²SCAN, half a hole": -0.07, "LAK, whole hole": 0.01}}, "run_times": ["r²SCAN ground state, with core levels and field gradients, in VASP, 2 runs (167 to 168 atoms): 575 to 646 s each on 16 vCPUs (AMD EPYC, Intel Xeon).", "r²SCAN single point with a core hole, and its absorption at that density, in VASP, 2 runs (167 to 168 atoms): 1,434 to 2,833 s each on 16 vCPUs (AMD EPYC).", "r²SCAN single point with half a core hole, and its absorption at that density, in VASP, 2 runs (167 to 168 atoms): 2,193 to 2,757 s each on 16 vCPUs (AMD EPYC, Intel Xeon).", "LAK single point with a core hole, and its absorption at that density, in VASP, 2 runs (167 to 168 atoms): 2,276 to 2,529 s each on 16 vCPUs (AMD EPYC, Intel Xeon).", "LAK ground state, with core levels and field gradients, in VASP, 2 runs (167 to 168 atoms): 1,035 to 1,178 s each on 16 vCPUs (AMD EPYC, Intel Xeon)."]}